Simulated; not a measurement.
{"formula": "Lu2Au2In", "space_group": "P4/mbm", "property": "orbital make-up of the electronic states", "method": {"name": "r²SCAN, with Löwdin's projections of the states", "program": "our DFT code", "known_error": "In our tests on 61 crystals, our DFT code and VASP agreed within 0.05 eV on a centre and 1 point on a share nine times in ten, but another choice of orbitals often changes a share by 10 to 60% of itself, and typically moves a centre by 0.1 eV, or by 0.3 for an early metal's d and 0.7 for a metal's p."}, "notes": ["Our DFT code projects the states on free atoms' orbitals, made orthogonal by Löwdin's method, and our own script averages over energy, so counts and shares are approximate.", "A shell's centre is the mean energy of the middle 80% of its filled states, over all its element's atoms, and its marks are the means around their 10% and 90% points. Its count includes its share of the bonds, so a formally empty shell has one too.", "Energies are from the Fermi level, and states are counted down to −12 eV, or −17 for Lu 5d, In 5s and In 5p. A shell may have gaps between its marks, so its centre is a mean and needn't be a level. Weight in a distant band can pull a mark far out, and the centre too.", "Densities of states are of both spins, and are converged to about 5%, except beside narrow peaks and in dips. Those at the Fermi level are averaged over about 0.1 eV, so beside a steep edge they take in its tail.", "The rest of the states lies in shells that aren't named, such as most elements' outer s, or in no orbital, as between the atoms. Most metals' empty p shells aren't projected on, so their neighbours' counts and shares take in part of that weight.", "The d shell of Lu is wide enough to take in part of the neighbours' states, so its weight in the filled states and at the Fermi level can be too high.", "r²SCAN puts Lu's filled 4f levels too high, so their centre is too shallow.", "These states are calculated without spin–orbit coupling, which would split Au 5d, In 5p and Lu 4f."], "structure": {"cell": {"a": 7.817, "c": 3.618}, "sites": [["Lu", "4g", 0.167, 0.667, 0], ["Au", "4h", 0.3699, 0.8699, 0.5], ["In", "2b", 0, 0, 0.5]], "relaxed_in": "r²SCAN", "starting_structure": "a calculated one from the Materials Project"}, "values": {"filled_shells": {"Lu 5d": {"electrons_per_atom": 2.2, "centre_eV": -2.94, "lower_mark_eV": -6.4, "upper_mark_eV": -0.3}, "Lu 4f": {"electrons_per_atom": 14.0, "centre_eV": -5.29, "lower_mark_eV": -5.5, "upper_mark_eV": -5.1}, "Au 5d": {"electrons_per_atom": 9.5, "centre_eV": -5.35, "lower_mark_eV": -6.3, "upper_mark_eV": -4.3}, "In 5s": {"electrons_per_atom": 1.2, "centre_eV": -5.7, "lower_mark_eV": -7.9, "upper_mark_eV": -2.3}, "In 5p": {"electrons_per_atom": 2.4, "centre_eV": -2.57, "lower_mark_eV": -6.3, "upper_mark_eV": -0.5}}, "states_at_the_fermi_level_per_eV_per_atom": 0.47, "mean_states_per_eV_per_atom_in_ranges_from_the_fermi_level": {"−1.5 to 0 eV": 0.51, "−0.3 to 0 eV": 0.56, "0 to 0.3 eV": 0.41, "0 to 1.5 eV": 0.41}, "shares_at_the_fermi_level_percent": {"Lu 5d": 57, "In 5p": 16, "Au 5d": 5, "In 5s": 1, "the rest": 21}, "states_at_the_fermi_level_per_eV_per_atom_of_its_element": {"Lu 5d": 0.67, "Lu 4f": 0.002, "Au 5d": 0.061, "In 5s": 0.035, "In 5p": 0.37}}, "ground_state": {"method": "r²SCAN", "program": "our DFT code", "energy_above_hull_meV_per_atom": 0, "magnetic_order": "none"}, "notes_on_the_results": {"notes": ["Within 1.5 eV of the Fermi level the density of states, per eV and atom and averaged over about 0.1 eV, is highest (0.63) at −0.95 eV. It stays above half of that from −1.53 to +0.33 eV, which reaches beyond those 1.5 eV. Within 1.5 eV of the Fermi level it is lowest (0.30) at +0.45 eV."]}, "run_times": {"this_property": ["Our DFT code, r²SCAN single point with density of states (10 atoms, 250 k-points, 1,458-point k-mesh for the density of states): 35 s on 16 vCPUs (AMD EPYC)."]}}